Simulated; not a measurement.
{"formula": "Hf2MnGe2", "space_group": "C2/m", "property": "Bader charges", "method": {"name": "r²SCAN, with Bader's analysis of the density", "program": "our DFT code", "known_error": "In our tests on over 100 crystals, our DFT code's and VASP's mean charges of an element differed by 0.01 e in the median, and by about 0.3 e at most, in perchlorates, where our DFT code's match a calculation with all the electrons."}, "notes": ["Sites are numbered by element in the order of the structure's list, and are given only where an element's atoms differ by 0.05 e or more.", "A Bader charge is not an oxidation state: in a salt it's usually smaller, and in an alloy it also counts how the atoms share the space.", "Our own script averages the atoms' charges, and gives any maximum of the density on a bond between two like atoms of a non-metal or metalloid to those atoms.", "Electrons between the atoms, as in an electride, count as an atom's unless the density has a maximum there.", "The values leave out spin–orbit coupling.", "The remaining notes are on the crystal's structure and ground state.", "A non-collinear magnetic order, of which none was calculated, may be lower.", "r²SCAN can give a metal moments that are too large, or that the real one lacks, and can choose the wrong order."], "structure": {"cell": {"a": 10.485, "b": 3.83, "c": 9.712, "beta": 118.16}, "sites": [["Hf", "4i", -0.0131, 0, 0.3203], ["Hf", "4i", 0.1939, 0, 0.1078], ["Mn", "4i", 0.2893, 0, 0.6382], ["Ge", "4i", 0.3643, 0, 0.4329], ["Ge", "4i", 0.4737, 0, 0.1156]], "relaxed_in": "r²SCAN", "starting_structure": "a calculated one from the Alexandria database"}, "values": {"mean_charges_e": {"Hf": 1.36, "Mn": 0.07, "Ge": -1.39}, "charges_of_unlike_sites_e": {"Ge1": -1.26, "Ge2": -1.52}, "mean_basin_volumes_Å3": {"Hf": 15.7, "Mn": 13.6, "Ge": 20.5}}, "ground_state": {"method": "r²SCAN", "program": "our DFT code", "energy_above_hull_meV_per_atom": 69, "magnetic_order": "antiferromagnetic"}, "run_times": {"this_property": ["Our DFT code, r²SCAN single point with Bader charges (20 atoms, 270 k-points, spin-polarised): 2.0 min on 16 vCPUs (Intel Xeon)."]}}